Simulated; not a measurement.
{"formula": "Mg15Ti", "space_group": "P-6m2", "property": "Bader charges", "method": {"name": "r²SCAN, with Bader's analysis of an all-electron density by linearised augmented plane waves (LAPW), on the structure that was relaxed by PAW", "program": "The DFT code, after a first analysis in the DFT code", "known_error": "LAPW is used since a first analysis by PAW showed a very flat density between the atoms. There a small change of the density can create, remove or multiply the electrons outside the atoms, and the DFT code warns that even a small error or strain can change an atom's charge by over 1 e. We give no figure for LAPW's own error, and these values are for one functional, one volume and one k-mesh, and for its default basis. A larger basis can still change or remove a faint maximum."}, "notes": ["Sites are numbered by element in the order of the structure's list, and are given only where an element's atoms differ by 0.05 e or more.", "A range is over the atoms of one site, which the magnetic order or its distortion makes unlike.", "A Bader charge is not an oxidation state: in a salt it's usually smaller, and in an alloy it also counts how the atoms share the space.", "Our own script averages the atoms' charges, and gives any maximum of the density on a bond between two like atoms of a non-metal or metalloid to those atoms.", "Electrons between the atoms, as in an electride, count as an atom's unless the density has a maximum there.", "The remaining notes are on the crystal's structure and ground state.", "r²SCAN can give a metal moments that are too large, or that the real one lacks, and can choose the wrong order."], "caution": "The crystal's structure or ground state is in some doubt; see the notes after the results.", "structure": {"cell": {"a": 6.354, "c": 10.157}, "sites": [["Mg", "1a", 0, 0, 0], ["Mg", "2h", "1/3", "2/3", 0.2519], ["Mg", "3j", 0.5002, 0.4998, 0], ["Mg", "3k", 0.5015, 0.4985, 0.5], ["Mg", "6n", 0.8362, 0.1638, 0.2539], ["Ti", "1b", 0, 0, 0.5]], "relaxed_in": "r²SCAN", "starting_structure": "a calculated one from the Alexandria database"}, "values": {"mean_charges_e": {"Mg": 0.34, "Ti": -5.15}, "charges_of_unlike_sites_e": {"Mg1": -1.2, "Mg2": -0.37, "Mg3": {"from": 0.12, "to": 0.23}, "Mg4": {"from": 0.71, "to": 0.8}, "Mg5": 0.7}, "mean_basin_volumes_Å3": {"Mg": 18.9, "Ti": 72.1}}, "ground_state": {"method": "r²SCAN", "program": "dft", "energy_above_hull_meV_per_atom": 38, "magnetic_order": "antiferromagnetic"}, "notes_on_the_results": {"notes": ["LAPW finds no maxima of the density that belong to no atom, but a small change of the density could create some.", "A run by PAW on the same build, with a cutoff of 700 eV, has no electrons outside the atoms, and the same charges within 0.04 e.", "The LAPW run was spin-polarised, and its cell of 32 atoms ended with an absolute magnetisation of 6.55 μB, for the first analysis's 6.52.", "The remaining notes are on the crystal's structure and ground state.", "A non-collinear magnetic order, of which none was calculated, is likely to be lower.", "In its magnetic order, a distortion strains the crystal by up to 0.3% and shifts atoms by up to 0.02 Å, which is averaged out in the structure that is given."]}, "run_times": {"this_property": ["r²SCAN single point with Bader charges (32 atoms, 324 k-points, spin-polarised): 6.3 min on 16 vCPUs (AMD EPYC).", "r²SCAN all-electron LAPW single point with Bader charges (32 atoms, 324 k-points, spin-polarised): 5.1 min on 16 vCPUs (Intel Xeon).", "r²SCAN single point with Bader charges (32 atoms, 324 k-points, spin-polarised, 700 eV cutoff): 97 s on 16 vCPUs (Intel Xeon).", "Together these used 3.5 vCPU-hours."]}}